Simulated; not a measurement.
{"formula": "Ag2Ga2SeS3", "space_group": "C2", "property": "electric field gradients and quadrupole couplings", "method": {"name": "r²SCAN", "program": "dft", "known_error": "In our tests on 74 crystals, 83 quadrupole couplings of various elements lay typically 10% from the measured ones, and within 25% four times in five, though small ones can be far off."}, "notes": ["The gradients are for atoms at rest. Vzz is the tensor's principal value of largest size. A coupling is the size of eQVzz/h, for the isotope's tabulated quadrupole moment Q (Stone, IAEA, INDC(NDS)-0833, 2021). A site's number counts its element's sites in the structure's order.", "The remaining notes are on the crystal's structure and ground state.", "r²SCAN puts Cu's and Ag's filled d levels too high, so such a compound's gap is typically 0.6 to 1.1 eV too narrow, and can close."], "caution": "Some of these results are doubtful; see the notes after them.", "structure": {"cell": {"a": 11.988, "b": 5.764, "c": 5.876, "beta": 118.56}, "sites": [["Ag", "4c", 0.1349, 0, 0.871], ["Ga", "4c", 0.1261, 0.4826, 0.3805], ["Se", "2a", 0, 0.7102, 0], ["S", "2b", 0, 0.2735, 0.5], ["S", "4c", 0.2489, 0.2325, 0.2919]], "relaxed_in": "r²SCAN", "starting_structure": "a calculated one from the Materials Project"}, "values": {"sites": {"Ag": {"Vzz_1e21_V_per_m2": 5.54, "asymmetry": 0.33}, "Ga": {"Vzz_1e21_V_per_m2": 0.31, "asymmetry": 0.88, "Vzz_axis": "towards a neighbouring Se", "isotope": "69Ga", "quadrupole_coupling_size_MHz": 1.29, "highest_NQR_line_MHz": 0.723}, "Se": {"Vzz_1e21_V_per_m2": -18.7, "asymmetry": 0.82}, "S1": {"Vzz_1e21_V_per_m2": 7.55, "asymmetry": 0.96, "isotope": "33S", "quadrupole_coupling_size_MHz": 12.7, "highest_NQR_line_MHz": 7.24}, "S2": {"Vzz_1e21_V_per_m2": -8.74, "asymmetry": 0.77, "isotope": "33S", "quadrupole_coupling_size_MHz": 14.7, "highest_NQR_line_MHz": 8.02}}}, "ground_state": {"method": "r²SCAN", "program": "dft", "energy_above_hull_meV_per_atom": 3, "magnetic_order": "none"}, "notes_on_the_results": {"notes": ["By Löwdin's projections, Ga's p orbital along the axis of Vzz holds 0.57 electrons, and the two across it 0.56 each on average. These counts move charge from anions to cations, so they compare only between sites with like neighbours, and to about 0.03 electron. So small an imbalance says little about the gradient.", "Where the asymmetry is near 1, Vzz's sign and axis say little."]}, "run_times": {"this_property": ["r²SCAN single point with electric field gradients (8 atoms, 245 k-points): 35 s on 4 vCPUs (Intel Xeon).", "r²SCAN single point (8 atoms, 245 k-points): 16 s on 4 vCPUs (AMD EPYC).", "Together these used 3.4 vCPU-minutes."]}}